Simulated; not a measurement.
{"material": "TaPd₃ on AlN(0001)", "family": "contacts to nitride semiconductors", "design": {"semiconductor": "AlN", "face": "(0001)", "contact": "TaPd3"}, "name": "TaPd₃ on AlN(0001)", "semiconductor": "AlN", "semiconductor_face": "(0001)", "contact": "TaPd3", "contact_structure": "relaxed from COD 1523443", "contact_space_group": "I4/mmm", "spin": "none, so any magnetic order is left out", "terminating_element": null, "segregated_element": null, "method": "Periodic cells of alternating semiconductor and contact, each with two interfaces and its own orientation of the contact, which takes the strain. The learned potential PET-MAD chose each cell's endings and arrangement. Our DFT code then relaxed all but the semiconductor's middle in r²SCAN (PAW, 480 eV). A barrier joins r²SCAN's Fermi level to the bulk's HSE06 band edges through the electrostatic potential in that middle, with spin–orbit coupling in the valence edge. It is the named face's, and the interface energy is the mean of that face's and the opposite one's. The interface energy is against the bulk semiconductor and the strained contact, whose strain energy is the learned potential's, at the chemical potentials given, which are in the middle of any range that is left free, and against the pure element for any added atoms. That with no reservoir has each cell at the potentials that favour it least, of those that the two crystals allow. A relaxation has settled once its forces are under 0.12 eV/Å and the next step promises under 0.03 eV, or once they are under 0.35 eV/Å and two steps have gained under 0.03 eV.", "check_against_measurements": {"summary": "This method failed its comparison with measurements on such contacts. Against published electron barriers of 13 contacts on GaN and AlN, it was 1.16 eV off (root mean square), though studies of n-type and p-type layers differ by more than that among themselves. Within one study, the difference between two contacts was 1.00 eV off, which is worse than the 0.42 eV of predicting none. AlGaN₂, BN, most compounds and interface energies are unchecked. That comparison came before the search was made to favour stoichiometric faces, and a rerun of most of its cases was still worse than predicting none. The calculated gaps of GaN and AlN are 3.15 and 5.61 eV, against a measured 3.43 (Liu et al., MRS Proceedings) and 6.02 (Physical Review B 82, 075208, 2010). So these values are this method's, and aren't known to be a real contact's.", "properties": {}}, "notes": ["on this polar face the barrier is rough, as the potential's slope in the semiconductor's middle is followed in a straight line to the face", "every interface is clean and at 0 K; the search lets the outer 3 to 4 Å of each crystal mix, which for a reactive metal can take up most or all of the contact, as that may be only 11 Å thick", "the search is short and can miss the lowest arrangement, and the barriers have no image lowering or band bending", "the k-mesh is shifted to leave out the zone's centre, so states at a band's very edge aren't sampled; a negative barrier means that the Fermi level lies in the band, and its size is rough", "VASP supplied the band edges' small steps from the k-mesh to the true extrema, and the spin–orbit shift", "in choosing the cells, any more or less N than a stoichiometric face has was priced at whichever end of the semiconductor's range of chemical potentials favours it least", "the search could add or remove outer atoms, so the element that meets the contact needn't be the one that usually ends this face"], "electron_barrier_eV": 2.98, "hole_barrier_eV": 2.63, "hse06_band_gap_eV": 5.61, "interface_energy_J_per_m2": 2.01, "interface_energy_with_no_reservoir_J_per_m2": 2.17, "values_are": "means over the cells", "cells_without_a_result": 0, "barrier_standard_error_eV": 0.19, "barrier_standard_error_is": "from the 0.27 eV by which such a contact's cells usually scatter", "chemical_potentials_against_the_elements_eV": {"Al": -1.63, "N": -1.63, "Ta": -0.98, "Pd": -0.33}, "cells": [{"contact_face": "(001)", "contact_strains_percent": [1.5, -2.3], "area_angstrom2": 75.2, "formula": "Al81N81Pd60Ta19", "electron_barrier_eV": 3.04, "hole_barrier_eV": 2.57, "interface_energy_J_per_m2": 1.99, "rough_electron_barrier_at_the_opposite_face_eV": 2.96, "k_mesh": [6, 2, 1], "largest_force_eV_per_angstrom": 0.029, "relaxation_settled": true, "thickest_mixed_layer_angstrom": 0.0, "contact_atoms": 79, "contact_atoms_over_3.6_angstrom_from_the_semiconductors": 60, "structure_from_the_learned_potential": {"lattice_angstrom": [[0.0, 5.38, 0.0], [-13.977, -2.69, 0.0], [5.665, 1.746, 38.862]], "species": ["Pd", "Pd", "Pd", "Pd", "Pd", "Pd", "Pd", "Pd", "Pd", "Pd", "Ta", "Ta", "Pd", "Pd", "Pd", "Ta", "Ta", "Pd", "Pd", "N", "N", "N", "N", "N", "N", "N", "N", "N", "Al", "Al", "Al", "Al", "Al", "Al", "Al", "Al", "Al", "N", "N", "N", "N", "N", "N", "N", "N", "N", "Al", "Al", "Al", "Al", "Al", "Al", "Al", "Al", "Al", "N", "N", "N", "N", "N", "N", "N", "N", "N", "Al", "Al", "Al", "Al", "Al", "Al", "Al", "Al", "Al", "N", "N", "N", "N", "N", "N", "N", "N", "N", "Al", "Al", "Al", "Al", "Al", "Al", "Al", "Al", "Al", "N", "N", "N", "N", "N", "N", "N", "N", "N", "Al", "Al", "Al", "Al", "Al", "Al", "Al", "Al", "Al", "N", "N", "N", "N", "N", "N", "N", "N", "N", "Al", "Al", "Al", "Al", "Al", "Al", "Al", "Al", "Al", "N", "N", "N", "N", "N", "N", "N", "N", "N", "Al", "Al", "Al", "Al", "Al", "Al", "Al", "Al", "Al", "N", "N", "N", "N", "N", "N", "N", "N", "N", "Al", "Al", "Al", "Al", "Al", "Al", "Al", "Al", "Al", "N", "N", "N", "N", "N", "N", "N", "N", "N", "Al", "Al", "Al", "Al", "Al", "Al", "Al", "Al", "Al", "Pd", "Pd", "Pd", "Pd", "Pd", "Pd", "Pd", "Pd", "Pd", "Pd", "Pd", "Pd", "Pd", "Pd", "Pd", "Ta", "Ta", "Ta", "Ta", "Ta", "Pd", "Pd", "Pd", "Pd", "Pd", "Pd", "Pd", "Pd", "Pd", "Pd", "Pd", "Pd", "Pd", "Pd", "Pd", "Ta", "Ta", "Ta", "Ta", "Ta", "Pd", "Pd", "Pd", "Pd", "Pd", "Pd", "Pd", "Pd", "Pd", "Pd", "Pd", "Pd", "Pd", "Pd", "Pd", "Ta", "Ta", "Ta", "Ta", "Ta"], "cartesian_positions_angstrom": [[-10.726, -1.341, -14.464], [-10.722, 1.348, -14.451], [-2.334, 1.349, -14.42], [-2.335, 4.041, -14.419], [-7.956, -1.331, -14.384], [-7.957, 1.341, -14.376], [-5.146, 1.348, -14.284], [-5.15, 4.048, -14.285], [-13.497, -1.329, -14.274], [-13.5, 1.347, -14.271], [-6.444, 0.012, -12.355], [-12.126, 0.01, -12.353], [-9.502, -0.026, -12.348], [-6.881, 2.698, -12.279], [-11.714, 2.702, -12.289], [-0.561, 0.016, -12.263], [-4.118, 2.703, -12.254], [-3.283, 0.003, -12.204], [-1.418, 2.694, -12.2], [-6.222, -0.006, -10.342], [-12.417, -0.004, -10.346], [-0.076, -0.003, -10.299], [-4.582, 2.686, -10.287], [-7.717, 2.692, -10.257], [-10.916, 2.693, -10.247], [-9.31, -0.0, -10.211], [-3.122, 0.003, -10.078], [-1.534, 2.692, -10.074], [-9.317, 1.802, -9.79], [-12.428, 1.804, -9.693], [-6.209, 1.801, -9.687], [-7.801, -0.921, -9.688], [-10.829, -0.917, -9.689], [-4.664, -0.884, -9.652], [-13.969, -0.886, -9.653], [-1.602, 4.459, -9.57], [-3.054, 1.769, -9.568], [-9.316, 1.81, -7.83], [-6.192, 1.78, -7.799], [-12.446, 1.78, -7.802], [-7.757, -0.892, -7.794], [-10.879, -0.89, -7.794], [-4.683, 4.468, -7.768], [-13.952, -0.912, -7.769], [-1.548, 4.488, -7.706], [-3.11, 1.797, -7.704], [-9.318, 0.019, -7.214], [-10.866, 2.688, -7.211], [-7.77, 2.688, -7.207], [-6.225, -0.003, -7.164], [-12.411, -0.002, -7.165], [-1.537, 2.682, -7.143], [-3.122, -0.008, -7.142], [-4.67, 2.685, -7.142], [-13.966, 2.685, -7.142], [-12.419, 0.002, -5.277], [-9.318, 0.002, -5.302], [-10.871, 2.688, -5.302], [-6.217, 0.002, -5.276], [-7.765, 2.688, -5.299], [-3.114, -0.008, -5.259], [-4.667, 2.69, -5.262], [0.008, 0.0, -5.262], [-1.545, 2.682, -5.26], [0.008, 1.793, -4.667], [-10.864, -0.899, -4.688], [-12.415, 1.794, -4.674], [-7.772, -0.899, -4.687], [-9.318, 1.792, -4.691], [-4.668, 4.483, -4.667], [-6.221, 1.793, -4.674], [-1.551, 4.48, -4.672], [-3.108, 1.791, -4.673], [0.0, 1.793, -2.781], [-10.871, -0.897, -2.781], [-12.424, 1.793, -2.781], [-7.765, -0.897, -2.781], [-9.318, 1.793, -2.781], [-4.659, 4.483, -2.781], [-6.212, 1.793, -2.781], [-1.553, 4.483, -2.781], [-3.106, 1.793, -2.781], [-12.424, 0.0, -2.193], [-9.318, 0.0, -2.193], [-10.871, 2.69, -2.193], [-6.212, 0.0, -2.193], [-7.765, 2.69, -2.193], [-3.106, 0.0, -2.193], [-4.659, 2.69, -2.193], [0.0, 0.0, -2.193], [-1.553, 2.69, -2.193], [-12.424, 0.0, -0.294], [-9.318, 0.0, -0.294], [-10.871, 2.69, -0.294], [-6.212, 0.0, -0.294], [-7.765, 2.69, -0.294], [-3.106, 0.0, -0.294], [-4.659, 2.69, -0.294], [0.0, 0.0, -0.294], [-1.553, 2.69, -0.294], [0.0, 1.793, 0.294], [-10.871, -0.897, 0.294], [-12.424, 1.793, 0.294], [-7.765, -0.897, 0.294], [-9.318, 1.793, 0.294], [-4.659, 4.483, 0.294], [-6.212, 1.793, 0.294], [-1.553, 4.483, 0.294], [-3.106, 1.793, 0.294], [0.0, 1.793, 2.193], [-10.871, -0.897, 2.193], [-12.424, 1.793, 2.193], [-7.765, -0.897, 2.193], [-9.318, 1.793, 2.193], [-4.659, 4.483, 2.193], [-6.212, 1.793, 2.193], [-1.553, 4.483, 2.193], [-3.106, 1.793, 2.193], [-12.424, 0.0, 2.781], [-9.318, 0.0, 2.781], [-10.871, 2.69, 2.781], [-6.212, 0.0, 2.781], [-7.765, 2.69, 2.781], [-3.106, 0.0, 2.781], [-4.659, 2.69, 2.781], [0.0, 0.0, 2.781], [-1.553, 2.69, 2.781], [-12.424, 0.0, 4.689], [-9.318, -0.0, 4.692], [-10.871, 2.691, 4.687], [-6.212, 0.0, 4.689], [-7.764, 2.691, 4.687], [-3.107, -0.0, 4.69], [-4.66, 2.691, 4.687], [0.001, 0.001, 4.687], [-1.553, 2.69, 4.69], [0.001, 1.793, 5.264], [-10.873, -0.897, 5.265], [-12.423, 1.794, 5.262], [-7.763, -0.897, 5.266], [-9.318, 1.797, 5.259], [-4.66, 4.482, 5.265], [-6.213, 1.794, 5.262], [-1.551, 4.485, 5.261], [-3.109, 1.795, 5.26], [-9.316, 1.8, 7.17], [-3.112, 1.798, 7.174], [-1.547, 4.487, 7.176], [-6.214, 1.795, 7.176], [-12.42, 1.794, 7.176], [-0.0, 1.793, 7.181], [-10.875, -0.897, 7.184], [-4.658, 4.482, 7.184], [-7.76, -0.897, 7.185], [-9.318, 0.009, 7.724], [-3.102, 0.005, 7.73], [-1.557, 2.692, 7.73], [-12.428, 0.006, 7.745], [-6.208, 0.008, 7.746], [-10.868, 2.687, 7.746], [-13.968, 2.689, 7.745], [-7.765, 2.686, 7.748], [-4.666, 2.688, 7.748], [-9.32, 0.01, 9.644], [-3.097, 0.003, 9.658], [-1.563, 2.689, 9.658], [-12.43, 0.001, 9.681], [-6.208, 0.003, 9.683], [-13.966, 2.681, 9.683], [-10.864, 2.682, 9.685], [-7.77, 2.681, 9.686], [-4.669, 2.68, 9.688], [-7.779, -0.888, 10.229], [-10.862, -0.888, 10.232], [-4.639, -0.893, 10.258], [-1.549, 4.478, 10.259], [-0.022, 1.795, 10.268], [-3.112, 1.788, 10.276], [-9.317, 1.778, 10.321], [-12.407, 1.786, 10.345], [-6.228, 1.786, 10.359], [-7.828, 3.09, 12.469], [-10.661, 3.066, 12.469], [-2.296, 3.017, 12.503], [-5.092, 3.146, 12.499], [-2.228, 0.331, 12.512], [-13.411, -2.22, 12.502], [-10.687, 0.399, 12.525], [-7.839, 0.424, 12.526], [-5.047, 0.465, 12.529], [-13.474, 0.475, 12.53], [-9.257, -0.947, 14.399], [-3.652, 4.44, 14.432], [-0.879, 1.754, 14.441], [-12.044, 1.765, 14.457], [-6.464, 1.763, 14.46], [-6.452, -0.95, 14.468], [-12.059, -0.946, 14.474], [-0.85, 4.451, 14.503], [-3.677, 1.76, 14.498], [-9.253, 1.766, 14.49], [-13.447, -2.278, 16.482], [-10.648, 0.406, 16.461], [-5.063, 0.406, 16.47], [-2.264, 3.1, 16.477], [-7.864, 3.1, 16.474], [-13.44, 0.409, 16.475], [-10.651, 3.102, 16.474], [-5.057, 3.101, 16.478], [-2.27, 0.409, 16.476], [-7.865, 0.406, 16.462], [-0.864, 4.444, 18.486], [-12.042, -0.935, 18.494], [-6.461, -0.936, 18.48], [-3.665, 1.753, 18.489], [-9.268, 1.752, 18.484], [-3.663, 4.445, 18.5], [-0.866, 1.755, 18.49], [-9.26, -0.933, 18.492], [-6.466, 1.751, 18.481], [-12.048, 1.753, 18.498], [-2.253, 0.412, 20.49], [-13.448, 0.407, 20.499], [-7.864, 0.409, 20.48], [-5.073, 3.093, 20.488], [-10.653, 3.098, 20.515], [-2.253, 3.094, 20.489], [-13.449, -2.28, 20.499], [-7.865, 3.097, 20.478], [-5.072, 0.411, 20.49], [-10.652, 0.409, 20.517], [-3.648, 4.439, 22.457], [-0.843, 1.754, 22.535], [-9.197, -0.937, 22.521], [-6.514, 1.753, 22.506], [-12.102, 1.753, 22.521], [-6.459, -0.941, 22.49], [-3.655, 1.753, 22.518], [-12.031, -0.937, 22.518], [-9.27, 1.754, 22.521], [-0.893, 4.442, 22.524]]}, "structure_relaxed_in_r2scan": {"lattice_angstrom": [[0.0, 5.38, 0.0], [-13.977, -2.69, 0.0], [5.66, 1.7, 38.816]], "species": ["Pd", "Pd", "Pd", "Pd", "Pd", "Pd", "Pd", "Pd", "Pd", "Pd", "Ta", "Ta", "Pd", "Pd", "Pd", "Ta", "Ta", "Pd", "Pd", "N", "N", "N", "N", "N", "N", "N", "N", "N", "Al", "Al", "Al", "Al", "Al", "Al", "Al", "Al", "Al", "N", "N", "N", "N", "N", "N", "N", "N", "N", "Al", "Al", "Al", "Al", "Al", "Al", "Al", "Al", "Al", "N", "N", "N", "N", "N", "N", "N", "N", "N", "Al", "Al", "Al", "Al", "Al", "Al", "Al", "Al", "Al", "N", "N", "N", "N", "N", "N", "N", "N", "N", "Al", "Al", "Al", "Al", "Al", "Al", "Al", "Al", "Al", "N", "N", "N", "N", "N", "N", "N", "N", "N", "Al", "Al", "Al", "Al", "Al", "Al", "Al", "Al", "Al", "N", "N", "N", "N", "N", "N", "N", "N", "N", "Al", "Al", "Al", "Al", "Al", "Al", "Al", "Al", "Al", "N", "N", "N", "N", "N", "N", "N", "N", "N", "Al", "Al", "Al", "Al", "Al", "Al", "Al", "Al", "Al", "N", "N", "N", "N", "N", "N", "N", "N", "N", "Al", "Al", "Al", "Al", "Al", "Al", "Al", "Al", "Al", "N", "N", "N", "N", "N", "N", "N", "N", "N", "Al", "Al", "Al", "Al", "Al", "Al", "Al", "Al", "Al", "Pd", "Pd", "Pd", "Pd", "Pd", "Pd", "Pd", "Pd", "Pd", "Pd", "Pd", "Pd", "Pd", "Pd", "Pd", "Ta", "Ta", "Ta", "Ta", "Ta", "Pd", "Pd", "Pd", "Pd", "Pd", "Pd", "Pd", "Pd", "Pd", "Pd", "Pd", "Pd", "Pd", "Pd", "Pd", "Ta", "Ta", "Ta", "Ta", "Ta", "Pd", "Pd", "Pd", "Pd", "Pd", "Pd", "Pd", "Pd", "Pd", "Pd", "Pd", "Pd", "Pd", "Pd", "Pd", "Ta", "Ta", "Ta", "Ta", "Ta"], "cartesian_positions_angstrom": [[-10.715, -1.316, -14.423], [-10.706, 1.376, -14.41], [-2.333, 1.381, -14.322], [-2.333, 4.074, -14.323], [-7.955, -1.306, -14.348], [-7.955, 1.37, -14.33], [-5.15, 1.383, -14.232], [-5.153, 4.071, -14.232], [-13.487, -1.302, -14.201], [-13.49, 1.376, -14.197], [-6.459, 0.036, -12.352], [-12.065, 0.034, -12.345], [-9.478, -0.026, -12.286], [-6.834, 2.736, -12.254], [-11.747, 2.719, -12.267], [-0.638, 0.038, -12.267], [-4.036, 2.729, -12.261], [-3.482, 0.037, -12.201], [-1.278, 2.726, -12.178], [-6.232, 0.002, -10.329], [-12.409, -0.0, -10.336], [-0.105, 0.002, -10.297], [-4.552, 2.692, -10.285], [-7.705, 2.702, -10.227], [-10.927, 2.702, -10.217], [-9.316, 0.012, -10.164], [-3.126, 0.012, -10.082], [-1.532, 2.699, -10.06], [-9.317, 1.821, -9.774], [-12.447, 1.809, -9.699], [-6.188, 1.809, -9.692], [-7.798, -0.91, -9.677], [-10.836, -0.909, -9.674], [-4.669, -0.885, -9.661], [-13.964, -0.887, -9.662], [-1.61, 4.465, -9.565], [-3.049, 1.774, -9.561], [-9.316, 1.816, -7.806], [-6.186, 1.782, -7.788], [-12.452, 1.781, -7.791], [-7.754, -0.887, -7.771], [-10.882, -0.888, -7.768], [-4.682, 4.469, -7.761], [-13.952, -0.913, -7.761], [-1.554, 4.49, -7.692], [-3.106, 1.796, -7.688], [-9.318, 0.021, -7.214], [-10.871, 2.689, -7.211], [-7.765, 2.69, -7.209], [-6.22, 0.0, -7.164], [-12.415, 0.0, -7.164], [-1.533, 2.682, -7.148], [-3.126, -0.008, -7.142], [-4.667, 2.688, -7.142], [-13.968, 2.687, -7.143], [-12.421, 0.003, -5.268], [-9.318, 0.004, -5.293], [-10.874, 2.688, -5.292], [-6.214, 0.003, -5.269], [-7.762, 2.689, -5.291], [-3.114, -0.007, -5.252], [-4.665, 2.692, -5.254], [0.006, 0.001, -5.255], [-1.544, 2.683, -5.255], [0.008, 1.794, -4.67], [-10.864, -0.898, -4.693], [-12.416, 1.794, -4.677], [-7.772, -0.897, -4.692], [-9.318, 1.794, -4.696], [-4.668, 4.484, -4.67], [-6.22, 1.794, -4.677], [-1.552, 4.481, -4.677], [-3.107, 1.792, -4.677], [0.0, 1.793, -2.781], [-10.871, -0.897, -2.781], [-12.424, 1.793, -2.781], [-7.765, -0.897, -2.781], [-9.318, 1.793, -2.781], [-4.659, 4.483, -2.781], [-6.212, 1.793, -2.781], [-1.553, 4.483, -2.781], [-3.106, 1.793, -2.781], [-12.424, 0.0, -2.193], [-9.318, 0.0, -2.193], [-10.871, 2.69, -2.193], [-6.212, 0.0, -2.193], [-7.765, 2.69, -2.193], [-3.106, 0.0, -2.193], [-4.659, 2.69, -2.193], [0.0, 0.0, -2.193], [-1.553, 2.69, -2.193], [-12.424, 0.0, -0.294], [-9.318, 0.0, -0.294], [-10.871, 2.69, -0.294], [-6.212, 0.0, -0.294], [-7.765, 2.69, -0.294], [-3.106, 0.0, -0.294], [-4.659, 2.69, -0.294], [0.0, 0.0, -0.294], [-1.553, 2.69, -0.294], [0.0, 1.793, 0.294], [-10.871, -0.897, 0.294], [-12.424, 1.793, 0.294], [-7.765, -0.897, 0.294], [-9.318, 1.793, 0.294], [-4.659, 4.483, 0.294], [-6.212, 1.793, 0.294], [-1.553, 4.483, 0.294], [-3.106, 1.793, 0.294], [0.0, 1.793, 2.193], [-10.871, -0.897, 2.193], [-12.424, 1.793, 2.193], [-7.765, -0.897, 2.193], [-9.318, 1.793, 2.193], [-4.659, 4.483, 2.193], [-6.212, 1.793, 2.193], [-1.553, 4.483, 2.193], [-3.106, 1.793, 2.193], [-12.424, 0.0, 2.781], [-9.318, 0.0, 2.781], [-10.871, 2.69, 2.781], [-6.212, 0.0, 2.781], [-7.765, 2.69, 2.781], [-3.106, 0.0, 2.781], [-4.659, 2.69, 2.781], [0.0, 0.0, 2.781], [-1.553, 2.69, 2.781], [-12.425, 0.002, 4.682], [-9.318, 0.001, 4.683], [-10.87, 2.691, 4.678], [-6.211, 0.001, 4.682], [-7.765, 2.691, 4.678], [-3.105, 0.002, 4.683], [-4.659, 2.691, 4.679], [0.0, 0.002, 4.68], [-1.554, 2.692, 4.682], [-0.002, 1.794, 5.272], [-10.872, -0.897, 5.27], [-12.423, 1.797, 5.27], [-7.764, -0.897, 5.27], [-9.318, 1.797, 5.27], [-4.658, 4.483, 5.271], [-6.212, 1.797, 5.269], [-1.551, 4.485, 5.273], [-3.108, 1.796, 5.272], [-9.317, 1.8, 7.169], [-3.11, 1.798, 7.174], [-1.548, 4.487, 7.175], [-6.213, 1.8, 7.167], [-12.421, 1.8, 7.169], [-0.003, 1.794, 7.173], [-10.873, -0.898, 7.17], [-4.656, 4.482, 7.172], [-7.763, -0.899, 7.17], [-9.318, 0.004, 7.745], [-3.104, 0.003, 7.757], [-1.556, 2.693, 7.762], [-12.426, 0.008, 7.754], [-6.21, 0.008, 7.751], [-10.869, 2.689, 7.769], [-13.97, 2.692, 7.771], [-7.764, 2.688, 7.77], [-4.665, 2.69, 7.772], [-9.317, -0.003, 9.634], [-3.107, -0.005, 9.657], [-1.554, 2.686, 9.667], [-12.422, 0.004, 9.646], [-6.213, 0.004, 9.641], [-13.971, 2.685, 9.683], [-10.868, 2.68, 9.685], [-7.765, 2.679, 9.686], [-4.664, 2.681, 9.686], [-7.766, -0.881, 10.261], [-10.868, -0.881, 10.265], [-4.662, -0.884, 10.283], [-1.552, 4.482, 10.299], [0.002, 1.804, 10.296], [-3.109, 1.782, 10.307], [-9.315, 1.767, 10.328], [-12.413, 1.777, 10.348], [-6.22, 1.772, 10.357], [-7.833, 3.072, 12.503], [-10.676, 3.059, 12.504], [-2.282, 3.004, 12.556], [-5.089, 3.116, 12.524], [-2.246, 0.319, 12.569], [-13.427, -2.257, 12.533], [-10.679, 0.389, 12.567], [-7.835, 0.401, 12.561], [-5.061, 0.431, 12.558], [-13.454, 0.435, 12.557], [-9.254, -0.966, 14.452], [-3.672, 4.415, 14.49], [-0.86, 1.73, 14.497], [-12.056, 1.743, 14.509], [-6.458, 1.743, 14.511], [-6.459, -0.968, 14.439], [-12.054, -0.966, 14.448], [-0.862, 4.422, 14.484], [-3.671, 1.734, 14.488], [-9.256, 1.746, 14.481], [-13.448, -2.304, 16.505], [-10.648, 0.388, 16.484], [-5.067, 0.383, 16.499], [-2.263, 3.079, 16.497], [-7.862, 3.08, 16.494], [-13.441, 0.385, 16.503], [-10.652, 3.082, 16.489], [-5.062, 3.076, 16.501], [-2.271, 0.387, 16.496], [-7.864, 0.386, 16.488], [-0.865, 4.424, 18.49], [-12.037, -0.955, 18.495], [-6.464, -0.957, 18.49], [-3.666, 1.733, 18.488], [-9.268, 1.736, 18.486], [-3.666, 4.424, 18.507], [-0.865, 1.734, 18.5], [-9.259, -0.95, 18.498], [-6.466, 1.73, 18.493], [-12.046, 1.732, 18.502], [-2.256, 0.392, 20.495], [-13.439, 0.39, 20.503], [-7.871, 0.391, 20.491], [-5.07, 3.074, 20.5], [-10.65, 3.082, 20.527], [-2.257, 3.075, 20.493], [-13.44, -2.301, 20.502], [-7.871, 3.08, 20.489], [-5.07, 0.39, 20.502], [-10.65, 0.392, 20.528], [-3.643, 4.42, 22.486], [-0.833, 1.735, 22.522], [-9.209, -0.954, 22.548], [-6.526, 1.737, 22.506], [-12.08, 1.739, 22.54], [-6.454, -0.959, 22.491], [-3.651, 1.734, 22.541], [-12.032, -0.952, 22.526], [-9.272, 1.738, 22.539], [-0.893, 4.423, 22.511]]}}, {"contact_face": "(112)", "contact_strains_percent": [-2.3, -4.1], "area_angstrom2": 50.1, "formula": "Al54N54Pd37Ta11", "electron_barrier_eV": 2.91, "hole_barrier_eV": 2.7, "interface_energy_J_per_m2": 2.04, "rough_electron_barrier_at_the_opposite_face_eV": 2.64, "k_mesh": [6, 4, 1], "largest_force_eV_per_angstrom": 0.038, "relaxation_settled": true, "thickest_mixed_layer_angstrom": 0.0, "contact_atoms": 48, "contact_atoms_over_3.6_angstrom_from_the_semiconductors": 32, "structure_from_the_learned_potential": {"lattice_angstrom": [[0.0, 5.38, 0.0], [-9.318, 0.0, 0.0], [1.415, -0.627, 36.684]], "species": ["Ta", "Pd", "Ta", "Pd", "Pd", "Pd", "Pd", "Pd", "Pd", "Pd", "Pd", "Pd", "Pd", "Pd", "Ta", "Ta", "N", "N", "N", "N", "N", "N", "Al", "Al", "Al", "Al", "Al", "Al", "N", "N", "N", "N", "N", "N", "Al", "Al", "Al", "Al", "Al", "Al", "N", "N", "N", "N", "N", "N", "Al", "Al", "Al", "Al", "Al", "Al", "N", "N", "N", "N", "N", "N", "Al", "Al", "Al", "Al", "Al", "Al", "N", "N", "N", "N", "N", "N", "Al", "Al", "Al", "Al", "Al", "Al", "N", "N", "N", "N", "N", "N", "Al", "Al", "Al", "Al", "Al", "Al", "N", "N", "N", "N", "N", "N", "Al", "Al", "Al", "Al", "Al", "Al", "N", "N", "N", "N", "N", "N", "Al", "Al", "Al", "Al", "Al", "Al", "N", "N", "N", "N", "N", "N", "Al", "Al", "Al", "Al", "Al", "Al", "Pd", "Pd", "Pd", "Pd", "Pd", "Pd", "Pd", "Ta", "Ta", "Ta", "Pd", "Pd", "Pd", "Pd", "Pd", "Pd", "Pd", "Pd", "Ta", "Ta", "Pd", "Pd", "Pd", "Pd", "Pd", "Pd", "Ta", "Ta", "Pd", "Pd", "Pd", "Pd"], "cartesian_positions_angstrom": [[-9.258, 3.472, -14.733], [-2.275, 2.14, -14.766], [-4.613, 3.507, -14.696], [-4.606, 0.796, -14.678], [-6.894, 2.125, -14.714], [-9.247, 0.836, -14.64], [-6.954, 4.82, -14.719], [-2.256, 4.828, -14.711], [-3.104, 3.454, -12.501], [-7.766, 3.395, -12.491], [-0.672, 4.855, -12.459], [-5.488, 4.853, -12.455], [-0.841, 2.124, -12.378], [-5.338, 2.126, -12.368], [-3.087, 0.636, -12.334], [-7.75, 0.84, -11.787], [-3.095, 0.118, -10.337], [-9.194, 0.014, -10.3], [-6.342, 0.021, -10.295], [-7.762, 2.512, -10.253], [-1.536, 2.703, -10.213], [-4.684, 2.693, -10.204], [-4.684, 4.509, -9.784], [-1.524, 4.508, -9.764], [-7.767, 4.323, -9.638], [-3.105, 1.892, -9.621], [-0.059, 1.792, -9.596], [-6.16, 1.789, -9.578], [-4.662, 4.506, -7.851], [-1.549, 4.505, -7.842], [-7.766, 4.438, -7.774], [-3.106, 1.812, -7.753], [-0.003, 1.781, -7.735], [-6.211, 1.781, -7.724], [-3.107, 0.008, -7.198], [-4.657, 2.715, -7.172], [-6.208, 5.359, -7.166], [-0.004, 5.362, -7.166], [-1.555, 2.712, -7.171], [-7.768, 2.663, -7.126], [-6.211, 5.37, -5.28], [-7.766, 2.683, -5.256], [-3.107, 5.377, -5.298], [-4.658, 2.699, -5.282], [-0.001, -0.008, -5.28], [-1.554, 2.698, -5.282], [-7.765, 4.479, -4.668], [-0.006, 1.79, -4.673], [-4.656, 4.484, -4.671], [-6.207, 1.79, -4.675], [-1.557, 4.485, -4.672], [-3.106, 1.794, -4.684], [-7.765, 4.483, -2.781], [0.0, 1.793, -2.781], [-4.659, 4.483, -2.781], [-6.212, 1.793, -2.781], [-1.553, 4.483, -2.781], [-3.106, 1.793, -2.781], [-6.212, 5.38, -2.193], [-7.765, 2.69, -2.193], [-3.106, 5.38, -2.193], [-4.659, 2.69, -2.193], [0.0, 0.0, -2.193], [-1.553, 2.69, -2.193], [-6.212, 5.38, -0.294], [-7.765, 2.69, -0.294], [-3.106, 5.38, -0.294], [-4.659, 2.69, -0.294], [0.0, 0.0, -0.294], [-1.553, 2.69, -0.294], [-7.765, 4.483, 0.294], [0.0, 1.793, 0.294], [-4.659, 4.483, 0.294], [-6.212, 1.793, 0.294], [-1.553, 4.483, 0.294], [-3.106, 1.793, 0.294], [-7.765, 4.483, 2.193], [0.0, 1.793, 2.193], [-4.659, 4.483, 2.193], [-6.212, 1.793, 2.193], [-1.553, 4.483, 2.193], [-3.106, 1.793, 2.193], [-6.212, 5.38, 2.781], [-7.765, 2.69, 2.781], [-3.106, 5.38, 2.781], [-4.659, 2.69, 2.781], [0.0, 0.0, 2.781], [-1.553, 2.69, 2.781], [-6.212, 5.381, 4.691], [-7.765, 2.69, 4.688], [-3.106, 5.381, 4.693], [-4.659, 2.69, 4.684], [-0.001, 0.001, 4.681], [-1.553, 2.69, 4.687], [-7.769, 4.485, 5.262], [-0.001, 1.792, 5.264], [-4.66, 4.48, 5.263], [-6.21, 1.797, 5.266], [-1.548, 4.483, 5.264], [-3.107, 1.798, 5.265], [-7.773, 4.487, 7.17], [-1.542, 4.482, 7.176], [-0.001, 1.792, 7.176], [-4.66, 4.477, 7.179], [-3.109, 1.803, 7.183], [-6.204, 1.802, 7.186], [-3.1, 5.38, 7.716], [-6.219, -0.0, 7.725], [-7.769, 2.696, 7.741], [-1.548, 2.69, 7.748], [-9.316, 0.006, 7.76], [-4.656, 2.693, 7.764], [-3.1, 5.374, 9.616], [-6.222, 5.377, 9.632], [-7.766, 2.696, 9.654], [-1.553, 2.685, 9.68], [-0.004, 0.01, 9.705], [-4.652, 2.695, 9.758], [-4.657, 4.531, 10.233], [-6.24, 1.772, 10.25], [-1.564, 4.486, 10.258], [-3.087, 1.75, 10.27], [-7.769, 4.478, 10.297], [-9.304, 1.812, 10.314], [-4.607, 0.19, 12.593], [-9.252, 2.893, 12.617], [-9.21, 0.179, 12.632], [-6.867, 4.207, 12.657], [-6.892, 1.569, 12.655], [-2.27, 1.526, 12.675], [-2.305, 4.17, 12.691], [-4.598, 2.846, 12.879], [-3.06, 0.176, 14.948], [-7.757, 0.155, 14.964], [-0.753, 1.512, 15.043], [-0.758, 4.209, 15.048], [-5.387, 4.215, 15.052], [-5.394, 1.498, 15.053], [-7.714, 2.854, 15.023], [-3.064, 2.859, 15.038], [-1.546, 0.172, 17.316], [-6.215, 0.169, 17.347], [-6.23, 2.862, 17.317], [-1.546, 2.857, 17.353], [-8.538, 1.514, 17.348], [-3.882, 1.517, 17.35], [-8.541, 4.205, 17.344], [-3.877, 4.204, 17.355], [-0.04, 2.866, 19.631], [-4.704, 2.864, 19.668], [-4.699, 0.165, 19.667], [-0.023, 0.176, 19.702], [-7.032, 4.217, 19.663], [-2.364, 4.215, 19.664], [-7.021, 1.511, 19.66], [-2.374, 1.508, 19.648]]}, "structure_relaxed_in_r2scan": {"lattice_angstrom": [[0.0, 5.38, 0.0], [-9.318, 0.0, 0.0], [1.428, -0.635, 36.693]], "species": ["Ta", "Pd", "Ta", "Pd", "Pd", "Pd", "Pd", "Pd", "Pd", "Pd", "Pd", "Pd", "Pd", "Pd", "Ta", "Ta", "N", "N", "N", "N", "N", "N", "Al", "Al", "Al", "Al", "Al", "Al", "N", "N", "N", "N", "N", "N", "Al", "Al", "Al", "Al", "Al", "Al", "N", "N", "N", "N", "N", "N", "Al", "Al", "Al", "Al", "Al", "Al", "N", "N", "N", "N", "N", "N", "Al", "Al", "Al", "Al", "Al", "Al", "N", "N", "N", "N", "N", "N", "Al", "Al", "Al", "Al", "Al", "Al", "N", "N", "N", "N", "N", "N", "Al", "Al", "Al", "Al", "Al", "Al", "N", "N", "N", "N", "N", "N", "Al", "Al", "Al", "Al", "Al", "Al", "N", "N", "N", "N", "N", "N", "Al", "Al", "Al", "Al", "Al", "Al", "N", "N", "N", "N", "N", "N", "Al", "Al", "Al", "Al", "Al", "Al", "Pd", "Pd", "Pd", "Pd", "Pd", "Pd", "Pd", "Ta", "Ta", "Ta", "Pd", "Pd", "Pd", "Pd", "Pd", "Pd", "Pd", "Pd", "Ta", "Ta", "Pd", "Pd", "Pd", "Pd", "Pd", "Pd", "Ta", "Ta", "Pd", "Pd", "Pd", "Pd"], "cartesian_positions_angstrom": [[-9.25, 3.444, -14.682], [-2.282, 2.109, -14.749], [-4.618, 3.461, -14.683], [-4.616, 0.772, -14.648], [-6.904, 2.11, -14.662], [-9.264, 0.813, -14.611], [-6.966, 4.798, -14.683], [-2.265, 4.796, -14.706], [-3.109, 3.418, -12.48], [-7.78, 3.35, -12.427], [-0.678, 4.809, -12.449], [-5.482, 4.792, -12.452], [-0.851, 2.095, -12.348], [-5.326, 2.082, -12.329], [-3.084, 0.608, -12.317], [-7.746, 0.776, -11.876], [-3.095, 0.115, -10.324], [-9.208, 0.008, -10.258], [-6.329, 0.015, -10.276], [-7.763, 2.549, -10.21], [-1.534, 2.699, -10.165], [-4.68, 2.696, -10.174], [-4.692, 4.513, -9.77], [-1.514, 4.508, -9.749], [-7.767, 4.342, -9.63], [-3.103, 1.891, -9.614], [-0.035, 1.787, -9.607], [-6.181, 1.788, -9.598], [-4.658, 4.507, -7.824], [-1.553, 4.507, -7.811], [-7.763, 4.45, -7.744], [-3.108, 1.809, -7.735], [0.001, 1.784, -7.718], [-6.21, 1.783, -7.717], [-3.107, 0.01, -7.19], [-4.66, 2.713, -7.179], [-6.206, 5.367, -7.168], [-0.003, 5.369, -7.167], [-1.551, 2.711, -7.18], [-7.765, 2.667, -7.136], [-6.209, 5.374, -5.269], [-7.764, 2.685, -5.25], [-3.106, 5.38, -5.283], [-4.659, 2.701, -5.276], [-0.001, -0.006, -5.269], [-1.553, 2.7, -5.276], [-7.764, 4.481, -4.675], [-0.005, 1.792, -4.681], [-4.656, 4.486, -4.676], [-6.206, 1.792, -4.681], [-1.556, 4.485, -4.678], [-3.106, 1.798, -4.69], [-7.765, 4.483, -2.781], [0.0, 1.793, -2.781], [-4.659, 4.483, -2.781], [-6.212, 1.793, -2.781], [-1.553, 4.483, -2.781], [-3.106, 1.793, -2.781], [-6.212, 5.38, -2.193], [-7.765, 2.69, -2.193], [-3.106, 5.38, -2.193], [-4.659, 2.69, -2.193], [0.0, 0.0, -2.193], [-1.553, 2.69, -2.193], [-6.212, 5.38, -0.294], [-7.765, 2.69, -0.294], [-3.106, 5.38, -0.294], [-4.659, 2.69, -0.294], [0.0, 0.0, -0.294], [-1.553, 2.69, -0.294], [-7.765, 4.483, 0.294], [0.0, 1.793, 0.294], [-4.659, 4.483, 0.294], [-6.212, 1.793, 0.294], [-1.553, 4.483, 0.294], [-3.106, 1.793, 0.294], [-7.765, 4.483, 2.193], [0.0, 1.793, 2.193], [-4.659, 4.483, 2.193], [-6.212, 1.793, 2.193], [-1.553, 4.483, 2.193], [-3.106, 1.793, 2.193], [-6.212, 5.38, 2.781], [-7.765, 2.69, 2.781], [-3.106, 5.38, 2.781], [-4.659, 2.69, 2.781], [0.0, 0.0, 2.781], [-1.553, 2.69, 2.781], [-6.212, 5.384, 4.683], [-7.765, 2.693, 4.682], [-3.106, 5.384, 4.686], [-4.658, 2.693, 4.676], [-0.001, 0.004, 4.675], [-1.553, 2.693, 4.681], [-7.77, 4.489, 5.269], [-0.001, 1.794, 5.272], [-4.66, 4.482, 5.27], [-6.209, 1.801, 5.272], [-1.548, 4.486, 5.272], [-3.107, 1.801, 5.272], [-7.776, 4.494, 7.164], [-1.544, 4.487, 7.172], [-0.001, 1.794, 7.172], [-4.661, 4.48, 7.171], [-3.109, 1.807, 7.175], [-6.205, 1.807, 7.175], [-3.103, 5.384, 7.738], [-6.219, 0.005, 7.744], [-7.769, 2.702, 7.756], [-1.548, 2.695, 7.766], [-9.317, 0.009, 7.785], [-4.657, 2.696, 7.784], [-3.104, 5.381, 9.616], [-6.222, 5.385, 9.624], [-7.767, 2.705, 9.642], [-1.549, 2.692, 9.67], [-0.006, 0.013, 9.713], [-4.652, 2.695, 9.739], [-4.663, 4.528, 10.256], [-6.243, 1.781, 10.275], [-1.575, 4.488, 10.286], [-3.083, 1.761, 10.29], [-7.755, 4.483, 10.325], [-9.301, 1.826, 10.328], [-4.587, 0.128, 12.641], [-9.239, 2.813, 12.655], [-9.202, 0.115, 12.632], [-6.87, 4.16, 12.679], [-6.872, 1.511, 12.684], [-2.261, 1.478, 12.698], [-2.272, 4.123, 12.713], [-4.59, 2.81, 12.918], [-3.056, 0.13, 14.96], [-7.782, 0.111, 14.956], [-0.756, 1.467, 15.061], [-0.759, 4.163, 15.072], [-5.395, 4.171, 15.079], [-5.399, 1.452, 15.076], [-7.716, 2.809, 15.081], [-3.059, 2.817, 15.076], [-1.549, 0.129, 17.352], [-6.216, 0.127, 17.395], [-6.229, 2.816, 17.365], [-1.546, 2.817, 17.388], [-8.54, 1.47, 17.368], [-3.884, 1.474, 17.373], [-8.54, 4.162, 17.362], [-3.88, 4.164, 17.378], [-0.036, 2.821, 19.659], [-4.709, 2.821, 19.692], [-4.695, 0.13, 19.709], [-0.023, 0.136, 19.711], [-7.036, 4.177, 19.712], [-2.369, 4.173, 19.698], [-7.024, 1.47, 19.71], [-2.374, 1.468, 19.677]]}}], "notes_on_the_results": {"notes": ["the search could add or remove atoms at the chemical potentials given, as if from a reservoir, and the interface energy includes what that gained; had the two crystals been their only source, with pure elements left over, the same cells would give 2.17 J/m², or less if those elements reacted in turn"]}, "run_times": ["structure search with the learned potential PET-MAD, 3 runs (137 to 241 atoms): 841 to 1,652 s each on 16 vCPUs (AMD EPYC).", "r²SCAN relaxation in our DFT code, 2 runs (156 to 241 atoms): 305 to 1,522 s each on 16 vCPUs (AMD EPYC).", "r²SCAN single point in our DFT code (241 atoms): 1,716 s on 16 vCPUs (AMD EPYC).", "r²SCAN single point in our DFT code (156 atoms): 211 s on 16 vCPUs (AMD EPYC)."]}